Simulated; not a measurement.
{"formula": "Na4LiCe3O8", "space_group": "R-3m", "property": "magnetic ground state among collinear orders", "method": {"name": "r²SCAN+U (U = 1 eV on Ce)", "program": "dft", "known_error": "On oxides and halides of Ce and uranium we have tested it on only two measured magnets, which are too few to give its error."}, "notes": ["The moments are spins alone, and a site's is that within a sphere whose radius is about 0.4 of its atom's shortest bond.", "The polarisation is averaged over about 0.1 eV.", "The moment on Ce is the spin alone, without the orbital moment, which opposes the spin and is usually larger."], "caution": "Some of these results are doubtful; see the notes after them.", "values": {"magnetic_order": "ferromagnetic", "kind_of_order_is_decided_in_this_method": false, "net_moment_μB_per_formula_unit": 1.0, "magnetisation_T": 0.051, "site_moments_μB": {"Ce": 0.33}, "spin_polarisation_at_fermi_level_percent": 100, "whole_band_gap_of_the_insulating_spin_eV": 3.46, "list_of_orders": [{"order": "parallel spins", "energy_meV_per_magnetic_atom": 0}, {"order": "spins opposed in none of the Ce–Ce pairs at 3.47 Å, all at 5.83 Å and none at 6.00 Å", "energy_meV_per_magnetic_atom": 0.0}, {"order": "spins opposed in 1/3 of the Ce–Ce pairs at 3.47 Å, 1/3 at 5.83 Å and 2/3 at 6.00 Å", "energy_meV_per_magnetic_atom": 5.8}, {"order": "spins opposed in 2/3 of the Ce–Ce pairs at 3.47 Å, 1/3 at 5.83 Å and 1/3 at 6.00 Å", "energy_meV_per_magnetic_atom": 15.1}]}, "structure": {"cell": {"a": 6.933, "c": 16.442}, "sites": [["Na", "3a", 0, 0, 0], ["Na", "9e", 0.5, 0, 0], ["Li", "3b", 0, 0, 0.5], ["Ce", "9d", 0.5, 0, 0.5], ["O", "6c", 0, 0, 0.2417], ["O", "18h", 0.1578, 0.8422, 0.0951]], "relaxed_in": "r²SCAN+U (U = 1 eV on Ce)", "starting_structure": "a calculated one from the Alexandria database"}, "ground_state": {"method": "r²SCAN+U", "program": "dft", "energy_above_hull_meV_per_atom": 67}, "notes_on_the_results": {"notes": ["By their coarse meshes of k-points, the list's energies can be several meV off.", "One compound that might be among its lowest competing phases, Ce₁₆O₂₇ (from the Materials Project, space group P1, with 86 atoms in its primitive cell), went uncalculated, so the energy above the hull may be too low.", "The magnetic order is undecided, since the lowest states are too close to rank with confidence. One of them has opposed spins and no net moment, and the values are for another.", "This is the lowest state found from seven collinear starts. The list's distances and energies, per Ce, are from rougher runs with fewer k-points, on the structure relaxed from parallel spins. With the full k-points, and relaxed only where that promised a gain, the best other state lies 0.1 meV per Ce higher. The list leaves out further states, from +15.9 up.", "The electrons with a U may settle in several states, and this is the lowest that a search found in this cell.", "The ground state's Fermi level lies about 0.1 eV above a gap of about 2.3 eV, with 1 electron between them for every 16 atoms, and about 0.1 eV below a gap of about 0.7 eV, with 2 holes between them for every 16 atoms. It is a half-metal, with its gap in the minority spin.", "The crystal comes out as a metal with its U, which suits insulators: a U favours moments, and an order of charges or orbitals that would open a gap can be missed."]}}